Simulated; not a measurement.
{"series": "dissociative adsorption, as the face changes (reaction: HCl(g) → Cl* + H*; crystal: InAs; cover of the other sites: none)", "what_changes": "the face", "about": "These values are gathered from the members' own records, and the series may have further members that aren't given here. A pair of members is compared in the methods that have both. The methods disagree on it if two put it in opposite orders, each by more than any stated margin, and it's otherwise too close to tell if one is within that margin. Signs are counted likewise. A percentage is null where the mean size is within the margin. Agreement between methods doesn't show that they're right.", "quantities": [{"quantity": "the barrier from the lowest earlier minimum on the surface to the saddle, in eV", "methods_and_checks": ["Plane-wave PAW DFT on slabs in the DFT code, with no zero-point terms. A learned potential proposed the structures, r²SCAN+rVV10 converged them, and any other method is a single point on those. This sort of step missed our check against measurements. Against 3 measured activation energies of hydrides' and HCl's sticking on Si(001) and Ge(001), with zero-point terms added and the lowest of our mechanisms for each, r²SCAN+rVV10 was off by 0.33 eV on average (98% of their mean size), and too low in each. On the same structures the error was 0.26 eV (77%) in HSE06-D3(BJ), 0.21 eV (62%) in rev-vdW-DF2, 0.19 eV (57%) in RPBE. An apparent activation energy of sticking is only a rough measure of the saddle's energy from the gas. RPBE has no dispersion term, so can put a state that dispersion binds, as it does a large adsorbed molecule, far too high. The methods' agreement is therefore also counted without it."], "members": [{"member": "(001)-β2(2×4), at the two atoms of one dimer (bare As and bare As)", "note": "Its own record lists a doubt. ", "r²SCAN+rVV10": 1.05, "HSE06-D3(BJ)": 1.11, "rev-vdW-DF2": 0.85, "RPBE": 0.96}, {"member": "(111)B-2×2, at two atoms of one trimer (bare As and bare As)", "note": "Its own record lists a doubt. ", "r²SCAN+rVV10": 1.27, "HSE06-D3(BJ)": 1.37, "rev-vdW-DF2": 1.16, "RPBE": 1.18, "ωB97M-V": 1.49}], "agreement": {"margin": 0.03, "all methods but RPBE": {"on_each_member's_sign": {"agree": 2, "disagree": 0}, "on_each_pair's_order": {"agree": 1, "disagree": 0}}, "all methods": {"on_each_member's_sign": {"agree": 2, "disagree": 0}, "on_each_pair's_order": {"agree": 1, "disagree": 0}}, "HSE06-D3(BJ) against r²SCAN+rVV10": {"on_each_member's_sign": {"agree": 2, "disagree": 0}, "on_each_pair's_order": {"agree": 1, "disagree": 0}, "mean_difference": 0.08, "mean_absolute_difference_as_percent_of_the_mean_size": 6.9, "mean_absolute_difference_in_changes_between_members_as_percent_of_their_mean_size": 18.2}, "rev-vdW-DF2 against r²SCAN+rVV10": {"on_each_member's_sign": {"agree": 2, "disagree": 0}, "on_each_pair's_order": {"agree": 1, "disagree": 0}, "mean_difference": -0.155, "mean_absolute_difference_as_percent_of_the_mean_size": 13.4, "mean_absolute_difference_in_changes_between_members_as_percent_of_their_mean_size": 40.9}, "RPBE against r²SCAN+rVV10": {"on_each_member's_sign": {"agree": 2, "disagree": 0}, "on_each_pair's_order": {"agree": 1, "disagree": 0}, "mean_difference": -0.09, "mean_absolute_difference_as_percent_of_the_mean_size": 7.8, "mean_absolute_difference_in_changes_between_members_as_percent_of_their_mean_size": 0.0}}}, {"quantity": "the largest rise on the whole way from the reactants to the products, any desorption included, in eV", "methods_and_checks": ["Plane-wave PAW DFT on slabs in the DFT code, with no zero-point terms. A learned potential proposed the structures, r²SCAN+rVV10 converged them, and any other method is a single point on those. This sort of step missed our check against measurements. Against 3 measured activation energies of hydrides' and HCl's sticking on Si(001) and Ge(001), with zero-point terms added and the lowest of our mechanisms for each, r²SCAN+rVV10 was off by 0.33 eV on average (98% of their mean size), and too low in each. On the same structures the error was 0.26 eV (77%) in HSE06-D3(BJ), 0.21 eV (62%) in rev-vdW-DF2, 0.19 eV (57%) in RPBE. An apparent activation energy of sticking is only a rough measure of the saddle's energy from the gas. RPBE has no dispersion term, so can put a state that dispersion binds, as it does a large adsorbed molecule, far too high. The methods' agreement is therefore also counted without it."], "members": [{"member": "(001)-β2(2×4), at the two atoms of one dimer (bare As and bare As)", "note": "Its own record lists a doubt. ", "r²SCAN+rVV10": 1.05, "HSE06-D3(BJ)": 1.11, "rev-vdW-DF2": 0.85, "RPBE": 0.96}, {"member": "(111)B-2×2, at two atoms of one trimer (bare As and bare As)", "note": "Its own record lists a doubt. ", "r²SCAN+rVV10": 1.27, "HSE06-D3(BJ)": 1.37, "rev-vdW-DF2": 1.16, "RPBE": 1.18, "ωB97M-V": 1.49}], "agreement": {"margin": 0.03, "all methods but RPBE": {"on_each_member's_sign": {"agree": 2, "disagree": 0}, "on_each_pair's_order": {"agree": 1, "disagree": 0}}, "all methods": {"on_each_member's_sign": {"agree": 2, "disagree": 0}, "on_each_pair's_order": {"agree": 1, "disagree": 0}}, "HSE06-D3(BJ) against r²SCAN+rVV10": {"on_each_member's_sign": {"agree": 2, "disagree": 0}, "on_each_pair's_order": {"agree": 1, "disagree": 0}, "mean_difference": 0.08, "mean_absolute_difference_as_percent_of_the_mean_size": 6.9, "mean_absolute_difference_in_changes_between_members_as_percent_of_their_mean_size": 18.2}, "rev-vdW-DF2 against r²SCAN+rVV10": {"on_each_member's_sign": {"agree": 2, "disagree": 0}, "on_each_pair's_order": {"agree": 1, "disagree": 0}, "mean_difference": -0.155, "mean_absolute_difference_as_percent_of_the_mean_size": 13.4, "mean_absolute_difference_in_changes_between_members_as_percent_of_their_mean_size": 40.9}, "RPBE against r²SCAN+rVV10": {"on_each_member's_sign": {"agree": 2, "disagree": 0}, "on_each_pair's_order": {"agree": 1, "disagree": 0}, "mean_difference": -0.09, "mean_absolute_difference_as_percent_of_the_mean_size": 7.8, "mean_absolute_difference_in_changes_between_members_as_percent_of_their_mean_size": 0.0}}}, {"quantity": "the saddle's energy from the gas, in eV", "methods_and_checks": ["Plane-wave PAW DFT on slabs in the DFT code, with no zero-point terms. A learned potential proposed the structures, r²SCAN+rVV10 converged them, and any other method is a single point on those. This sort of step missed our check against measurements. Against 3 measured activation energies of hydrides' and HCl's sticking on Si(001) and Ge(001), with zero-point terms added and the lowest of our mechanisms for each, r²SCAN+rVV10 was off by 0.33 eV on average (98% of their mean size), and too low in each. On the same structures the error was 0.26 eV (77%) in HSE06-D3(BJ), 0.21 eV (62%) in rev-vdW-DF2, 0.19 eV (57%) in RPBE. An apparent activation energy of sticking is only a rough measure of the saddle's energy from the gas. RPBE has no dispersion term, so can put a state that dispersion binds, as it does a large adsorbed molecule, far too high. The methods' agreement is therefore also counted without it."], "members": [{"member": "(001)-β2(2×4), at the two atoms of one dimer (bare As and bare As)", "note": "Its own record lists a doubt. ", "r²SCAN+rVV10": 0.69, "HSE06-D3(BJ)": 0.73, "rev-vdW-DF2": 0.59, "RPBE": 0.99}, {"member": "(111)B-2×2, at two atoms of one trimer (bare As and bare As)", "note": "Its own record lists a doubt. ", "r²SCAN+rVV10": 0.98, "HSE06-D3(BJ)": 1.01, "rev-vdW-DF2": 0.9, "RPBE": 1.18, "ωB97M-V": 1.23}], "agreement": {"margin": 0.03, "all methods but RPBE": {"on_each_member's_sign": {"agree": 2, "disagree": 0}, "on_each_pair's_order": {"agree": 1, "disagree": 0}}, "all methods": {"on_each_member's_sign": {"agree": 2, "disagree": 0}, "on_each_pair's_order": {"agree": 1, "disagree": 0}}, "HSE06-D3(BJ) against r²SCAN+rVV10": {"on_each_member's_sign": {"agree": 2, "disagree": 0}, "on_each_pair's_order": {"agree": 1, "disagree": 0}, "mean_difference": 0.035, "mean_absolute_difference_as_percent_of_the_mean_size": 4.2, "mean_absolute_difference_in_changes_between_members_as_percent_of_their_mean_size": 3.4}, "rev-vdW-DF2 against r²SCAN+rVV10": {"on_each_member's_sign": {"agree": 2, "disagree": 0}, "on_each_pair's_order": {"agree": 1, "disagree": 0}, "mean_difference": -0.09, "mean_absolute_difference_as_percent_of_the_mean_size": 10.8, "mean_absolute_difference_in_changes_between_members_as_percent_of_their_mean_size": 6.9}, "RPBE against r²SCAN+rVV10": {"on_each_member's_sign": {"agree": 2, "disagree": 0}, "on_each_pair's_order": {"agree": 1, "disagree": 0}, "mean_difference": 0.25, "mean_absolute_difference_as_percent_of_the_mean_size": 29.9, "mean_absolute_difference_in_changes_between_members_as_percent_of_their_mean_size": 34.5}}}, {"quantity": "the adsorption energy, in eV", "methods_and_checks": ["Plane-wave PAW DFT on slabs in the DFT code, with no zero-point terms. A learned potential proposed the structures, r²SCAN+rVV10 converged them, and any other method is a single point on those. This sort of step missed our check against measurements. Against 3 measured activation energies of hydrides' and HCl's sticking on Si(001) and Ge(001), with zero-point terms added and the lowest of our mechanisms for each, r²SCAN+rVV10 was off by 0.33 eV on average (98% of their mean size), and too low in each. On the same structures the error was 0.26 eV (77%) in HSE06-D3(BJ), 0.21 eV (62%) in rev-vdW-DF2, 0.19 eV (57%) in RPBE. An apparent activation energy of sticking is only a rough measure of the saddle's energy from the gas. RPBE has no dispersion term, so can put a state that dispersion binds, as it does a large adsorbed molecule, far too high. The methods' agreement is therefore also counted without it."], "members": [{"member": "(001)-β2(2×4), at the two atoms of one dimer (bare As and bare As)", "note": "Its own record lists a doubt. ", "r²SCAN+rVV10": -0.35, "HSE06-D3(BJ)": -0.38, "rev-vdW-DF2": -0.27, "RPBE": 0.03}, {"member": "(111)B-2×2, at two atoms of one trimer (bare As and bare As)", "note": "Its own record lists a doubt. ", "r²SCAN+rVV10": -0.29, "HSE06-D3(BJ)": -0.36, "rev-vdW-DF2": -0.27, "RPBE": 0.0, "ωB97M-V": -0.25}], "agreement": {"margin": 0.03, "all methods but RPBE": {"on_each_member's_sign": {"agree": 2, "disagree": 0}, "on_each_pair's_order": {"agree": 0, "disagree": 0, "too_close_to_tell": 1}}, "all methods": {"on_each_member's_sign": {"agree": 0, "disagree": 0, "too_close_to_tell": 2}, "on_each_pair's_order": {"agree": 0, "disagree": 0, "too_close_to_tell": 1}}, "HSE06-D3(BJ) against r²SCAN+rVV10": {"on_each_member's_sign": {"agree": 2, "disagree": 0}, "on_each_pair's_order": {"agree": 0, "disagree": 0, "too_close_to_tell": 1}, "mean_difference": -0.05, "mean_absolute_difference_as_percent_of_the_mean_size": 15.6, "mean_absolute_difference_in_changes_between_members_as_percent_of_their_mean_size": 66.7}, "rev-vdW-DF2 against r²SCAN+rVV10": {"on_each_member's_sign": {"agree": 2, "disagree": 0}, "on_each_pair's_order": {"agree": 0, "disagree": 0, "too_close_to_tell": 1}, "mean_difference": 0.05, "mean_absolute_difference_as_percent_of_the_mean_size": 15.6, "mean_absolute_difference_in_changes_between_members_as_percent_of_their_mean_size": 100.0}, "RPBE against r²SCAN+rVV10": {"on_each_member's_sign": {"agree": 0, "disagree": 0, "too_close_to_tell": 2}, "on_each_pair's_order": {"agree": 0, "disagree": 0, "too_close_to_tell": 1}, "mean_difference": 0.335, "mean_absolute_difference_as_percent_of_the_mean_size": 104.7, "mean_absolute_difference_in_changes_between_members_as_percent_of_their_mean_size": 150.0}}}, {"quantity": "the reaction energy, in eV", "methods_and_checks": ["Plane-wave PAW DFT on slabs in the DFT code, with no zero-point terms. A learned potential proposed the structures, r²SCAN+rVV10 converged them, and any other method is a single point on those. This sort of step missed our check against measurements. Against 3 measured activation energies of hydrides' and HCl's sticking on Si(001) and Ge(001), with zero-point terms added and the lowest of our mechanisms for each, r²SCAN+rVV10 was off by 0.33 eV on average (98% of their mean size), and too low in each. On the same structures the error was 0.26 eV (77%) in HSE06-D3(BJ), 0.21 eV (62%) in rev-vdW-DF2, 0.19 eV (57%) in RPBE. An apparent activation energy of sticking is only a rough measure of the saddle's energy from the gas. RPBE has no dispersion term, so can put a state that dispersion binds, as it does a large adsorbed molecule, far too high. The methods' agreement is therefore also counted without it."], "members": [{"member": "(001)-β2(2×4), at the two atoms of one dimer (bare As and bare As)", "note": "Its own record lists a doubt. ", "r²SCAN+rVV10": -0.44, "HSE06-D3(BJ)": -0.48, "rev-vdW-DF2": -0.34, "RPBE": 0.08}, {"member": "(111)B-2×2, at two atoms of one trimer (bare As and bare As)", "note": "Its own record lists a doubt. ", "r²SCAN+rVV10": -0.27, "HSE06-D3(BJ)": -0.33, "rev-vdW-DF2": -0.23, "RPBE": 0.19, "ωB97M-V": -0.34}], "agreement": {"margin": 0.03, "all methods but RPBE": {"on_each_member's_sign": {"agree": 2, "disagree": 0}, "on_each_pair's_order": {"agree": 1, "disagree": 0}}, "all methods": {"on_each_member's_sign": {"agree": 0, "disagree": 2}, "on_each_pair's_order": {"agree": 1, "disagree": 0}}, "HSE06-D3(BJ) against r²SCAN+rVV10": {"on_each_member's_sign": {"agree": 2, "disagree": 0}, "on_each_pair's_order": {"agree": 1, "disagree": 0}, "mean_difference": -0.05, "mean_absolute_difference_as_percent_of_the_mean_size": 14.1, "mean_absolute_difference_in_changes_between_members_as_percent_of_their_mean_size": 11.8}, "rev-vdW-DF2 against r²SCAN+rVV10": {"on_each_member's_sign": {"agree": 2, "disagree": 0}, "on_each_pair's_order": {"agree": 1, "disagree": 0}, "mean_difference": 0.07, "mean_absolute_difference_as_percent_of_the_mean_size": 19.7, "mean_absolute_difference_in_changes_between_members_as_percent_of_their_mean_size": 35.3}, "RPBE against r²SCAN+rVV10": {"on_each_member's_sign": {"agree": 0, "disagree": 2}, "on_each_pair's_order": {"agree": 1, "disagree": 0}, "mean_difference": 0.49, "mean_absolute_difference_as_percent_of_the_mean_size": 138.0, "mean_absolute_difference_in_changes_between_members_as_percent_of_their_mean_size": 35.3}}}]}